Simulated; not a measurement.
{"material": "amorphous Si₀.₉Y₀.₁O₁.₆₇N₀.₁₉ on 3C-SiC", "family": "amorphous insulators on silicon, germanium and other cubic channels", "design": {"channel": "3C-SiC", "host": "Si", "guest": "Y", "share": 0.1, "nitrogen": 0.1}, "what": "one periodic stack of amorphous Si₀.₉Y₀.₁O₁.₆₇N₀.₁₉ and 3C-SiC(001), with two interfaces", "formula": "Y3C60N7O68Si97", "method": "A stack is periodic, with two abrupt interfaces on 3C-SiC(001), and has no native oxide, interlayer, hydrogen or fixed charge. Both of the channel's faces end in Si. The insulator has just enough extra anions to take the electrons of the faces' cut bonds. The insulator was melted and quenched between the faces by the learned potential PET-MAD, with every mass set to 25 u, under restraints that keep the channel whole, its back bonds free of anions, the anions apart and the film unpolarised. Then r²SCAN relaxed it for up to about eight steps at one k-point, with the channel's inner planes held, and lined up the two sides by the potentials at their atoms. The insulator's edges are medians over 6 cells of the glass alone, which PET-MAD quenched and r²SCAN relaxed. They are from PBE0 with 1/ε∞ of exact exchange, in one snapshot of PET-MAD's zero-point and 300 K vibrations. The channel's edges are HSE06's at r²SCAN's lattice, with the valence edge raised as spin–orbit coupling raises r²SCAN's. The code is our DFT code, but for the channel's lattice and spin–orbit shift and the glass's ε∞, which are VASP's.", "check_against_measurements": {"summary": "This method failed its check, against internal photoemission from one group on 12 channels and photoemission from seven groups on silicon. Between channels, a change in the insulator's conduction edge over the channel's valence edge was 0.68 eV off (root mean square), where 0.5 was allowed and predicting no change gives 0.70. A change of insulator was 0.69 eV off for electrons, against 0.64, and 0.87 for holes, against 0.92. Without silica, both were about twice as far off as predicting no change. Against internal photoemission, the conduction edges of insulators other than silica lay 0.5 eV too low on silicon, on average, and 0.5 eV too high on germanium. Barriers for holes were 0.7 eV too high on average, and Al₂O₃'s and HfO₂'s on silicon 0.9 to 2.3 eV too high. Nine of the alloy channels weren't compared, SiGe among them. The channel's gap, which the barrier for electrons subtracts, is unchecked, as are the density, the permittivity and the bonds.", "properties": {}}, "caveats": ["The potential feels no long-range field, and it sets where the ions near the interface end up, and so the interface's dipole. Melting eight pairs again in r²SCAN moved their mean barriers by up to 0.7 eV, and the standard errors leave that out.", "A stack has a gap if r²SCAN gives it over 0.3 eV at its one k-point. The others are averaged in, and the mean is unsound if they are the majority.", "By our own rule, a cell is partly crystallised if its cations' strongest Bragg peak is over half a perfect crystal's. Glassy ones have 0.15 to 0.4 of it, and some lie between.", "The hybrid's gaps of these glasses can miss those of real films by about 2 eV either way. Silica's is 9.9 eV against a measured 8.9 (Afanas'ev and Stesmans, 2000)."], "against_photoemission": "This very pair wasn't compared. In the check's SiO₂ on 3C-SiC, the insulator's conduction edge over the channel's valence edge is within 0.1 eV of one group's measured value, and the barrier for holes is 1.09 eV above what follows from that group's gap of the insulator. Nitrogen moves the valence edge, and this design may miss by another amount.", "this_stack": {"electron_barrier_ev": 3.367, "hole_barrier_ev": 2.291, "r2scan_gap_at_one_k_point_ev": 2.532}, "mean_of_all_stacks": {"electron_barrier_ev": 3.096, "hole_barrier_ev": 2.561, "percent_with_a_gap": 100.0}, "partly_crystallised": false, "strongest_bragg_peak_of_the_cations": 0.32, "mean_atom_of_the_channel_faces": {"bonds_to_insulator_anions": 2.0, "bonds_to_insulator_cations": 0.0, "bonds_along_the_face": 0.0, "share_with_under_four_bonds": 0.0}, "largest_force_left_ev_angstrom": 0.075, "quench_ps": 13.8, "structure_from_learned_potential": {"lattice_angstrom": [[8.708, 4.354, 0.0], [-4.354, 8.708, 0.0], [0.0, 0.0, 29.25]], "sites_fractional": [["Si", 0.0104, 0.0038, 0.442], ["Si", 0.2868, 0.0961, 0.4421], ["Si", 0.2151, 0.4095, 0.4437], ["Si", 0.5002, 0.503, 0.4476], ["Si", 0.3669, 0.793, 0.4526], ["Si", 0.734, 0.9021, 0.4496], ["Si", 0.5636, 0.1931, 0.4501], ["Si", 0.9303, 0.3086, 0.4486], ["Si", 0.7973, 0.6003, 0.4461], ["Si", 0.0793, 0.6946, 0.4448], ["C", 0.2511, 0.2531, 0.4077], ["C", 0.3456, 0.9427, 0.4103], ["C", 0.446, 0.6548, 0.4126], ["C", 0.544, 0.3479, 0.4111], ["C", 0.6487, 0.049, 0.4152], ["C", 0.7527, 0.7524, 0.4093], ["C", 0.8501, 0.4459, 0.411], ["C", 0.9541, 0.157, 0.4094], ["C", 0.0467, 0.8489, 0.4072], ["C", 0.1494, 0.5517, 0.4075], ["Si", 0.1012, 0.2031, 0.3708], ["Si", 0.1984, 0.8966, 0.3713], ["Si", 0.2998, 0.6025, 0.3721], ["Si", 0.4003, 0.3003, 0.3712], ["Si", 0.4997, 0.9957, 0.3741], ["Si", 0.5983, 0.7032, 0.3737], ["Si", 0.6991, 0.3968, 0.3736], ["Si", 0.7987, 0.1033, 0.3738], ["Si", 0.8987, 0.7998, 0.3709], ["Si", 0.9991, 0.4988, 0.3717], ["C", 0.15, 0.05, 0.3349], ["C", 0.45, 0.15, 0.3349], ["C", 0.35, 0.45, 0.3349], ["C", 0.65, 0.55, 0.3349], ["C", 0.55, 0.85, 0.3349], ["C", 0.85, 0.95, 0.3349], ["C", 0.75, 0.25, 0.3349], ["C", 0.05, 0.35, 0.3349], ["C", 0.95, 0.65, 0.3349], ["C", 0.25, 0.75, 0.3349], ["Si", 0.0, 0.0, 0.2977], ["Si", 0.3, 0.1, 0.2977], ["Si", 0.2, 0.4, 0.2977], ["Si", 0.5, 0.5, 0.2977], ["Si", 0.4, 0.8, 0.2977], ["Si", 0.7, 0.9, 0.2977], ["Si", 0.6, 0.2, 0.2977], ["Si", 0.9, 0.3, 0.2977], ["Si", 0.8, 0.6, 0.2977], ["Si", 0.1, 0.7, 0.2977], ["C", 0.25, 0.25, 0.2605], ["C", 0.35, 0.95, 0.2605], ["C", 0.45, 0.65, 0.2605], ["C", 0.55, 0.35, 0.2605], ["C", 0.65, 0.05, 0.2605], ["C", 0.75, 0.75, 0.2605], ["C", 0.85, 0.45, 0.2605], ["C", 0.95, 0.15, 0.2605], ["C", 0.05, 0.85, 0.2605], ["C", 0.15, 0.55, 0.2605], ["Si", 0.1, 0.2, 0.2233], ["Si", 0.2, 0.9, 0.2233], ["Si", 0.3, 0.6, 0.2233], ["Si", 0.4, 0.3, 0.2233], ["Si", 0.5, 1.0, 0.2233], ["Si", 0.6, 0.7, 0.2233], ["Si", 0.7, 0.4, 0.2233], ["Si", 0.8, 0.1, 0.2233], ["Si", 0.9, 0.8, 0.2233], ["Si", 1.0, 0.5, 0.2233], ["C", 0.15, 0.05, 0.1861], ["C", 0.45, 0.15, 0.1861], ["C", 0.35, 0.45, 0.1861], ["C", 0.65, 0.55, 0.1861], ["C", 0.55, 0.85, 0.1861], ["C", 0.85, 0.95, 0.1861], ["C", 0.75, 0.25, 0.1861], ["C", 0.05, 0.35, 0.1861], ["C", 0.95, 0.65, 0.1861], ["C", 0.25, 0.75, 0.1861], ["Si", 0.0, 0.0, 0.1489], ["Si", 0.3, 0.1, 0.1489], ["Si", 0.2, 0.4, 0.1489], ["Si", 0.5, 0.5, 0.1489], ["Si", 0.4, 0.8, 0.1489], ["Si", 0.7, 0.9, 0.1489], ["Si", 0.6, 0.2, 0.1489], ["Si", 0.9, 0.3, 0.1489], ["Si", 0.8, 0.6, 0.1489], ["Si", 0.1, 0.7, 0.1489], ["C", 0.25, 0.25, 0.1116], ["C", 0.35, 0.95, 0.1116], ["C", 0.45, 0.65, 0.1116], ["C", 0.55, 0.35, 0.1116], ["C", 0.65, 0.05, 0.1116], ["C", 0.75, 0.75, 0.1116], ["C", 0.85, 0.45, 0.1116], ["C", 0.95, 0.15, 0.1116], ["C", 0.05, 0.85, 0.1116], ["C", 0.15, 0.55, 0.1116], ["Si", 0.1027, 0.2011, 0.0754], ["Si", 0.1998, 0.9036, 0.0762], ["Si", 0.297, 0.6002, 0.0745], ["Si", 0.3999, 0.3017, 0.0707], ["Si", 0.5013, 0.0036, 0.0743], ["Si", 0.5988, 0.6991, 0.0759], ["Si", 0.7003, 0.398, 0.0719], ["Si", 0.8022, 0.0999, 0.0742], ["Si", 0.8991, 0.7962, 0.0759], ["Si", 0.9963, 0.5002, 0.0757], ["C", 0.1542, 0.0521, 0.037], ["C", 0.4586, 0.1532, 0.0313], ["C", 0.339, 0.4509, 0.0315], ["C", 0.641, 0.5511, 0.0364], ["C", 0.5495, 0.8496, 0.0403], ["C", 0.8507, 0.9438, 0.0398], ["C", 0.7614, 0.2489, 0.0316], ["C", 0.0489, 0.3523, 0.0414], ["C", 0.9435, 0.6464, 0.0365], ["C", 0.2462, 0.7551, 0.0405], ["Si", 0.0015, 0.9873, 0.0041], ["Si", 0.3068, 0.0858, 0.9974], ["Si", 0.1631, 0.4288, 0.9973], ["Si", 0.4831, 0.5288, 0.9981], ["Si", 0.3961, 0.8068, 0.0055], ["Si", 0.7013, 0.8888, 0.0045], ["Si", 0.6275, 0.1731, 0.993], ["Si", 0.9397, 0.2741, 0.9962], ["Si", 0.7863, 0.6078, 0.9994], ["Si", 0.0964, 0.712, 0.004], ["O", 0.876, 0.9666, 0.4718], ["O", 0.2432, 0.3729, 0.8919], ["N", 0.472, 0.7154, 0.784], ["Si", 0.6392, 0.4528, 0.6867], ["O", 0.0385, 0.113, 0.7948], ["O", 0.2614, 0.9861, 0.8094], ["Si", 0.3991, 0.0624, 0.7123], ["O", 0.1926, 0.7096, 0.8076], ["O", 0.9014, 0.7328, 0.6902], ["Si", 0.6681, 0.4114, 0.9295], ["O", 0.1365, 0.7037, 0.6399], ["Si", 0.0205, 0.9734, 0.5749], ["O", 0.0953, 0.1516, 0.8835], ["O", 0.1486, 0.5829, 0.9741], ["Si", 0.1133, 0.3708, 0.6731], ["O", 0.4625, 0.445, 0.5675], ["O", 0.3837, 0.9028, 0.7256], ["O", 0.0769, 0.3651, 0.4712], ["O", 0.7527, 0.0038, 0.6468], ["Si", 0.6895, 0.0045, 0.6978], ["O", 0.3198, 0.8693, 0.6099], ["O", 0.5842, 0.6793, 0.5647], ["O", 0.1177, 0.2731, 0.7181], ["O", 0.079, 0.2881, 0.6259], ["O", 0.6184, 0.7261, 0.8595], ["O", 0.4306, 0.8253, 0.5037], ["Si", 0.3622, 0.5179, 0.6996], ["O", 0.355, 0.811, 0.8655], ["Si", 0.4927, 0.779, 0.7283], ["O", 0.2571, 0.6225, 0.5617], ["O", 0.7371, 0.1733, 0.5755], ["N", 0.6565, 0.8402, 0.7174], ["O", 0.9148, 0.6245, 0.6035], ["O", 0.9096, 0.3265, 0.767], ["O", 0.8617, 0.9366, 0.5716], ["N", 0.3506, 0.4626, 0.4816], ["Si", 0.0074, 0.0581, 0.8472], ["O", 0.0498, 0.8502, 0.9756], ["Si", 0.7293, 0.0157, 0.5924], ["Si", 0.5678, 0.8193, 0.536], ["O", 0.4388, 0.6756, 0.9756], ["O", 0.6556, 0.0178, 0.9734], ["O", 0.6925, 0.5718, 0.7216], ["O", 0.2844, 0.0864, 0.6745], ["O", 0.0481, 0.1281, 0.5534], ["O", 0.6316, 0.5083, 0.6353], ["O", 0.2746, 0.5398, 0.7459], ["O", 0.7459, 0.7537, 0.9749], ["O", 0.7366, 0.3233, 0.6968], ["O", 0.3956, 0.2229, 0.8401], ["Si", 0.323, 0.4787, 0.5408], ["O", 0.2888, 0.1383, 0.5898], ["O", 0.6225, 0.2427, 0.4981], ["O", 0.6799, 0.8345, 0.4961], ["Si", 0.3958, 0.0816, 0.8078], ["O", 0.4346, 0.6667, 0.6906], ["Si", 0.2932, 0.3574, 0.8397], ["Si", 0.6107, 0.5204, 0.5803], ["O", 0.8724, 0.2804, 0.5002], ["O", 0.6587, 0.2446, 0.9416], ["O", 0.1042, 0.8379, 0.557], ["O", 0.3525, 0.9387, 0.975], ["O", 0.1655, 0.3427, 0.8049], ["O", 0.1923, 0.3726, 0.5521], ["O", 0.4187, 0.1364, 0.4723], ["Si", 0.1598, 0.2547, 0.9196], ["O", 0.4877, 0.4106, 0.7051], ["O", 0.3838, 0.1538, 0.7575], ["N", 0.0589, 0.3419, 0.9565], ["N", 0.9413, 0.641, 0.4776], ["O", 0.0673, 0.9015, 0.8565], ["Si", 0.1542, 0.2312, 0.5799], ["O", 0.1488, 0.0496, 0.4704], ["N", 0.5339, 0.9923, 0.8253], ["O", 0.792, 0.4891, 0.9586], ["Si", 0.738, 0.2843, 0.5343], ["O", 0.5469, 0.0873, 0.69], ["Y", 0.6698, 0.5632, 0.8137], ["Si", 0.7819, 0.716, 0.7287], ["O", 0.8489, 0.0784, 0.8576], ["O", 0.818, 0.6982, 0.7813], ["Si", 0.5052, 0.8224, 0.8369], ["Si", 0.2532, 0.0156, 0.6264], ["Y", 0.9567, 0.5169, 0.5435], ["O", 0.9466, 0.1162, 0.9743], ["O", 0.5209, 0.4508, 0.9513], ["Si", 0.3235, 0.6184, 0.7917], ["O", 0.3773, 0.4966, 0.8267], ["O", 0.2607, 0.446, 0.6633], ["O", 0.0866, 0.9924, 0.6261], ["O", 0.2737, 0.1804, 0.9534], ["Si", 0.0619, 0.261, 0.7707], ["Si", 0.207, 0.7544, 0.5923], ["Si", 0.7682, 0.2574, 0.7472], ["O", 0.2175, 0.742, 0.4718], ["Si", 0.2145, 0.85, 0.8372], ["O", 0.6851, 0.4141, 0.8755], ["Si", 0.9842, 0.6409, 0.6525], ["Y", 0.6615, 0.1757, 0.8528], ["N", 0.742, 0.4432, 0.5542], ["O", 0.6628, 0.2949, 0.7881], ["O", 0.5908, 0.9446, 0.5721], ["O", 0.6478, 0.5519, 0.4705], ["O", 0.002, 0.4925, 0.6783], ["O", 0.78, 0.0928, 0.7348]]}, "structure_after_r2scan": {"lattice_angstrom": [[8.708, 4.354, 0.0], [-4.354, 8.708, 0.0], [0.0, 0.0, 29.25]], "sites_fractional": [["Si", 0.0108, 0.0038, 0.4416], ["Si", 0.2886, 0.096, 0.4419], ["Si", 0.2163, 0.4088, 0.4434], ["Si", 0.5022, 0.5026, 0.4469], ["Si", 0.3698, 0.7925, 0.4524], ["Si", 0.7339, 0.9016, 0.449], ["Si", 0.5666, 0.1924, 0.4495], ["Si", 0.9316, 0.3074, 0.4481], ["Si", 0.7995, 0.6007, 0.4459], ["Si", 0.0815, 0.695, 0.4446], ["C", 0.2516, 0.2528, 0.4075], ["C", 0.3469, 0.9424, 0.4103], ["C", 0.4474, 0.6546, 0.4123], ["C", 0.5458, 0.3474, 0.4109], ["C", 0.6493, 0.0484, 0.4147], ["C", 0.7531, 0.7522, 0.409], ["C", 0.851, 0.4452, 0.411], ["C", 0.9549, 0.1569, 0.4091], ["C", 0.0475, 0.8489, 0.4071], ["C", 0.1509, 0.5514, 0.4073], ["Si", 0.1017, 0.2034, 0.3708], ["Si", 0.1993, 0.8964, 0.3716], ["Si", 0.3005, 0.6028, 0.3721], ["Si", 0.4011, 0.3002, 0.3712], ["Si", 0.5, 0.9959, 0.374], ["Si", 0.5991, 0.7029, 0.3736], ["Si", 0.6998, 0.3969, 0.3736], ["Si", 0.7993, 0.1029, 0.3738], ["Si", 0.8993, 0.8, 0.3709], ["Si", 0.0001, 0.4986, 0.3719], ["C", 0.15, 0.05, 0.3349], ["C", 0.45, 0.15, 0.3349], ["C", 0.35, 0.45, 0.3349], ["C", 0.65, 0.55, 0.3349], ["C", 0.55, 0.85, 0.3349], ["C", 0.85, 0.95, 0.3349], ["C", 0.75, 0.25, 0.3349], ["C", 0.05, 0.35, 0.3349], ["C", 0.95, 0.65, 0.3349], ["C", 0.25, 0.75, 0.3349], ["Si", 0.0, 0.0, 0.2977], ["Si", 0.3, 0.1, 0.2977], ["Si", 0.2, 0.4, 0.2977], ["Si", 0.5, 0.5, 0.2977], ["Si", 0.4, 0.8, 0.2977], ["Si", 0.7, 0.9, 0.2977], ["Si", 0.6, 0.2, 0.2977], ["Si", 0.9, 0.3, 0.2977], ["Si", 0.8, 0.6, 0.2977], ["Si", 0.1, 0.7, 0.2977], ["C", 0.25, 0.25, 0.2605], ["C", 0.35, 0.95, 0.2605], ["C", 0.45, 0.65, 0.2605], ["C", 0.55, 0.35, 0.2605], ["C", 0.65, 0.05, 0.2605], ["C", 0.75, 0.75, 0.2605], ["C", 0.85, 0.45, 0.2605], ["C", 0.95, 0.15, 0.2605], ["C", 0.05, 0.85, 0.2605], ["C", 0.15, 0.55, 0.2605], ["Si", 0.1, 0.2, 0.2233], ["Si", 0.2, 0.9, 0.2233], ["Si", 0.3, 0.6, 0.2233], ["Si", 0.4, 0.3, 0.2233], ["Si", 0.5, 1.0, 0.2233], ["Si", 0.6, 0.7, 0.2233], ["Si", 0.7, 0.4, 0.2233], ["Si", 0.8, 0.1, 0.2233], ["Si", 0.9, 0.8, 0.2233], ["Si", 1.0, 0.5, 0.2233], ["C", 0.15, 0.05, 0.1861], ["C", 0.45, 0.15, 0.1861], ["C", 0.35, 0.45, 0.1861], ["C", 0.65, 0.55, 0.1861], ["C", 0.55, 0.85, 0.1861], ["C", 0.85, 0.95, 0.1861], ["C", 0.75, 0.25, 0.1861], ["C", 0.05, 0.35, 0.1861], ["C", 0.95, 0.65, 0.1861], ["C", 0.25, 0.75, 0.1861], ["Si", 0.0, 0.0, 0.1489], ["Si", 0.3, 0.1, 0.1489], ["Si", 0.2, 0.4, 0.1489], ["Si", 0.5, 0.5, 0.1489], ["Si", 0.4, 0.8, 0.1489], ["Si", 0.7, 0.9, 0.1489], ["Si", 0.6, 0.2, 0.1489], ["Si", 0.9, 0.3, 0.1489], ["Si", 0.8, 0.6, 0.1489], ["Si", 0.1, 0.7, 0.1489], ["C", 0.25, 0.25, 0.1116], ["C", 0.35, 0.95, 0.1116], ["C", 0.45, 0.65, 0.1116], ["C", 0.55, 0.35, 0.1116], ["C", 0.65, 0.05, 0.1116], ["C", 0.75, 0.75, 0.1116], ["C", 0.85, 0.45, 0.1116], ["C", 0.95, 0.15, 0.1116], ["C", 0.05, 0.85, 0.1116], ["C", 0.15, 0.55, 0.1116], ["Si", 0.1027, 0.2012, 0.075], ["Si", 0.1999, 0.9034, 0.0758], ["Si", 0.2973, 0.5998, 0.0741], ["Si", 0.4006, 0.3011, 0.0706], ["Si", 0.5019, 0.0027, 0.0742], ["Si", 0.599, 0.6984, 0.0757], ["Si", 0.7007, 0.3972, 0.0718], ["Si", 0.8026, 0.0998, 0.0739], ["Si", 0.899, 0.7965, 0.0757], ["Si", 0.9966, 0.5001, 0.0756], ["C", 0.1543, 0.0524, 0.0365], ["C", 0.4596, 0.1521, 0.0316], ["C", 0.3413, 0.4502, 0.0312], ["C", 0.6423, 0.5505, 0.0364], ["C", 0.5497, 0.8486, 0.0402], ["C", 0.8509, 0.9439, 0.0397], ["C", 0.7624, 0.2486, 0.0318], ["C", 0.0495, 0.3529, 0.0412], ["C", 0.9442, 0.6465, 0.0368], ["C", 0.2462, 0.7545, 0.0403], ["Si", 0.0012, 0.9875, 0.0036], ["Si", 0.3092, 0.085, 0.9975], ["Si", 0.1661, 0.4277, 0.9973], ["Si", 0.4858, 0.528, 0.9976], ["Si", 0.3965, 0.8056, 0.0053], ["Si", 0.7015, 0.8879, 0.0044], ["Si", 0.6281, 0.1721, 0.9935], ["Si", 0.942, 0.2738, 0.9956], ["Si", 0.7884, 0.6071, 0.9999], ["Si", 0.0963, 0.7112, 0.0037], ["O", 0.8757, 0.9671, 0.4707], ["O", 0.2543, 0.3699, 0.8911], ["N", 0.4896, 0.7102, 0.7837], ["Si", 0.6546, 0.4462, 0.6865], ["O", 0.0567, 0.1064, 0.7945], ["O", 0.2794, 0.9778, 0.8077], ["Si", 0.4163, 0.0564, 0.7114], ["O", 0.2111, 0.7028, 0.8082], ["O", 0.9172, 0.7253, 0.6883], ["Si", 0.6747, 0.4091, 0.9298], ["O", 0.1519, 0.6981, 0.6391], ["Si", 0.0313, 0.9688, 0.5751], ["O", 0.1104, 0.1471, 0.8831], ["O", 0.1466, 0.5811, 0.9741], ["Si", 0.1323, 0.364, 0.6732], ["O", 0.4696, 0.4392, 0.567], ["O", 0.4021, 0.8968, 0.7243], ["O", 0.0777, 0.3666, 0.4712], ["O", 0.7684, 0.9993, 0.6461], ["Si", 0.7074, 0.9986, 0.6975], ["O", 0.3333, 0.8625, 0.6078], ["O", 0.591, 0.6743, 0.5642], ["O", 0.1374, 0.2644, 0.7178], ["O", 0.0964, 0.2804, 0.6265], ["O", 0.637, 0.7236, 0.8588], ["O", 0.4351, 0.8214, 0.5039], ["Si", 0.3797, 0.512, 0.6996], ["O", 0.3738, 0.8083, 0.8652], ["Si", 0.5106, 0.773, 0.7278], ["O", 0.2669, 0.6175, 0.5601], ["O", 0.7449, 0.1674, 0.5748], ["N", 0.6743, 0.8341, 0.7168], ["O", 0.9337, 0.6086, 0.6028], ["O", 0.9279, 0.3202, 0.7659], ["O", 0.8726, 0.9313, 0.5708], ["N", 0.3538, 0.4603, 0.4807], ["Si", 0.0237, 0.0526, 0.8469], ["O", 0.0492, 0.8494, 0.9756], ["Si", 0.7402, 0.0098, 0.592], ["Si", 0.5726, 0.8156, 0.5361], ["O", 0.4384, 0.6742, 0.9755], ["O", 0.6558, 0.0172, 0.9734], ["O", 0.7087, 0.5663, 0.7207], ["O", 0.305, 0.0799, 0.6723], ["O", 0.0575, 0.124, 0.5538], ["O", 0.6401, 0.5009, 0.6349], ["O", 0.292, 0.5351, 0.7457], ["O", 0.7463, 0.7522, 0.9751], ["O", 0.754, 0.3179, 0.6962], ["O", 0.4089, 0.217, 0.8395], ["Si", 0.3307, 0.4732, 0.5397], ["O", 0.3014, 0.131, 0.5877], ["O", 0.6278, 0.2359, 0.4978], ["O", 0.6831, 0.8343, 0.496], ["Si", 0.412, 0.0762, 0.8069], ["O", 0.4522, 0.6604, 0.6903], ["Si", 0.3075, 0.352, 0.8394], ["Si", 0.6171, 0.5152, 0.5801], ["O", 0.8771, 0.2773, 0.5], ["O", 0.6609, 0.2437, 0.9421], ["O", 0.1146, 0.834, 0.5566], ["O", 0.353, 0.9375, 0.975], ["O", 0.1807, 0.3387, 0.8042], ["O", 0.2023, 0.3658, 0.5514], ["O", 0.4207, 0.1379, 0.4716], ["Si", 0.1703, 0.2532, 0.9193], ["O", 0.5046, 0.4044, 0.7061], ["O", 0.3979, 0.1479, 0.7565], ["N", 0.0675, 0.336, 0.9565], ["N", 0.9439, 0.6405, 0.4769], ["O", 0.0854, 0.8967, 0.8562], ["Si", 0.1666, 0.2252, 0.5797], ["O", 0.1497, 0.0499, 0.4696], ["N", 0.5513, 0.9888, 0.8243], ["O", 0.7988, 0.485, 0.9598], ["Si", 0.7424, 0.2787, 0.534], ["O", 0.5655, 0.0828, 0.6905], ["Y", 0.6911, 0.561, 0.8141], ["Si", 0.7997, 0.7093, 0.7274], ["O", 0.8647, 0.0722, 0.8569], ["O", 0.838, 0.6909, 0.7799], ["Si", 0.5229, 0.8194, 0.8363], ["Si", 0.2682, 0.0088, 0.6249], ["Y", 0.9622, 0.5067, 0.541], ["O", 0.9455, 0.1159, 0.9737], ["O", 0.5279, 0.4548, 0.9501], ["Si", 0.3418, 0.6124, 0.7916], ["O", 0.3938, 0.49, 0.8264], ["O", 0.2793, 0.4397, 0.663], ["O", 0.1009, 0.9871, 0.6259], ["O", 0.2848, 0.1813, 0.9532], ["Si", 0.0796, 0.2541, 0.7702], ["Si", 0.218, 0.7486, 0.5909], ["Si", 0.7862, 0.2508, 0.7465], ["O", 0.2202, 0.742, 0.4713], ["Si", 0.2325, 0.8448, 0.8369], ["O", 0.698, 0.4097, 0.8759], ["Si", 0.0018, 0.6311, 0.6518], ["Y", 0.6775, 0.1711, 0.8528], ["N", 0.7471, 0.4385, 0.5532], ["O", 0.6815, 0.2872, 0.7876], ["O", 0.6004, 0.9382, 0.5729], ["O", 0.6495, 0.5517, 0.4699], ["O", 0.0221, 0.4859, 0.6791], ["O", 0.8004, 0.0867, 0.7338]]}, "definitions": "The barrier for holes is the channel's valence edge less the insulator's, and that for electrons is the insulator's conduction edge less the channel's. By our own rule, the glass's valence edge passes over one filled level for every 20 anions, which in oxides usually puts it 0.2 to 0.7 eV under the highest, and with nitrogen can put it further. Its conduction edge passes over up to as many empty levels that are spread over fewer than ten atoms.", "run_times": ["r²SCAN and HSE06 on the channel's crystal in our DFT code (8 atoms): 9 s on 16 vCPUs (AMD EPYC).", "melt, quench and vibrations of the glass with PET-MAD, 6 runs (114 atoms): 2,465 to 4,131 s each on 4 vCPUs (AMD EPYC).", "r²SCAN relaxation of the glass in our DFT code, 6 runs (114 atoms): 252 to 622 s each on 16 vCPUs (Intel Xeon).", "levels of the glass in our DFT code, once with HSE06 and twice with dielectric-dependent PBE0, 6 runs (114 atoms): 255 to 846 s each on 16 vCPUs (Intel Xeon).", "melt and quench of the insulator on the channel with PET-MAD, 10 runs (235 atoms): 722 to 1,293 s each on 16 vCPUs (AMD EPYC, Intel Xeon).", "r²SCAN relaxation of the stack in our DFT code, 10 runs (235 atoms): 107 to 227 s each on 16 vCPUs (Intel Xeon)."]}